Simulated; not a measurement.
{"formula": "Mn2WGe", "space_group": "I4/mmm", "property": "altermagnetism and spin splitting", "method": {"name": "r²SCAN", "program": "dft", "known_error": "Its classing of a given order agreed with a second analysis for all 137 antiferromagnets in our tests, so it is as sure as the calculated order and structure."}, "notes": ["These values belong to the calculated collinear order, which may well not be the real one, and another order would have others.", "In the calculated order, spins are opposed in all of the Mn–Mn pairs at 2.64 Å and in none at 3.74 Å. The real crystal's pattern can be another.", "The values leave out spin–orbit coupling.", "The remaining notes are on the crystal's structure and ground state.", "r²SCAN can give a metal moments that are too large, or that the real one lacks, and can choose the wrong order.", "r²SCAN's large moments on Mn made several metals' volumes over 5% too large in our tests."], "caution": "The crystal's structure or ground state is in some doubt; see the notes after the results.", "values": {"is_altermagnet": false, "largest_spin_moment_within_a_sphere_μB": 3.33}, "structure": {"cell": {"a": 3.736, "c": 8.122}, "sites": [["Mn", "4d", 0, 0.5, 0.25], ["W", "2a", 0, 0, 0], ["Ge", "2b", 0, 0, 0.5]], "relaxed_in": "r²SCAN", "starting_structure": "a calculated one from the Alexandria database"}, "ground_state": {"method": "r²SCAN", "program": "dft", "energy_above_hull_meV_per_atom": 238, "magnetic_order": "antiferromagnetic"}, "notes_on_the_results": {"notes": ["It isn't an altermagnet, since a translation takes one spin's atoms to the other's, which makes the two spins' bands the same at every k-point. None of the orders that were searched is one.", "The remaining notes are on the crystal's structure and ground state.", "The crystal's relaxation began in space group Fm-3m with 4 atoms in the primitive cell, and didn't keep that symmetry.", "Against the structure on which the magnetic orders were first compared, the lowest one's relaxation strains the crystal by up to 24.3%."]}}